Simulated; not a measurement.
{"step": "AlI* → Al* + I*", "covered_by": "Cl*, 7 in the cell, or 6.9 a nm²", "face": "RhAl(110)", "about": "Part of a network of reactions for the thermal atomic layer deposition of RhAl on itself. The slab was cut from the crystal at rev-vdW-DF2's lattice (a = 2.990 Å), and is 6.4 Å thick, with its lowest 50% of atoms held and Al and Rh outermost. In rev-vdW-DF2 it had the lowest surface energy of 8 endings of 5 low-index faces that aren't polar, each in its smallest cell, at chemical potentials midway between those of the film's equilibria with its two neighbouring solids. In rev-vdW-DF2's tests of this slab with Cl, CO and an adatom, a finer k-mesh than the energies' moved an energy of adsorption by up to 0.04 eV (2.3%), a wider cell (where the site was the same) by 0.009 eV (0.5%), and more held layers by 0.06 eV (3.7%), where the percentages are of those energies' mean size.", "method": "Plane-wave PAW DFT in our DFT code. rev-vdW-DF2 made the structures and vibrations, from starts that learned potentials proposed, and r²SCAN+rVV10, optB88-vdW and RPBE are single points on those structures. optB88-vdW is close kin to rev-vdW-DF2, so their agreement shows little. RPBE has no dispersion, so it binds large fragments too weakly, to the slab and to each other. A star marks what is adsorbed. Energies are electronic, with no zero-point energy unless they say so. PET-MAD ran with D3 dispersion. The slab is Al32Rh32, with its lowest 32 atoms held, in a cell of 1.01 nm² by 25 Å, with a dipole correction. Its k-mesh is 2×2 shifted for structures and 3×3 for energies, which are extrapolated from a Gaussian smearing of 0.2 eV. Each energy had a search for lower electronic states. rev-vdW-DF2's also tested for a magnet, and the other methods have spin only where it found one. In a bond or a structure the slab's atoms are marked (s) and the layer's (l), and z is from the slab's highest atom under the layer alone. Atoms count as bonded within 1.22 times the sum of their covalent radii plus 0.1 Å, and hollows of different stacking aren't told apart. Wavenumbers are with the slab held still, so by the reduced mass the stretch of a bond to one of its atoms is too low, by up to about half where that atom is much the lighter. The layer is held still too, so the stretch of a heavy atom's bond to one of its light atoms can be several times too low. The layer's copies are spectators, and whatever the equation names is added to them. Every structure has that same count, which stay whole on the slab but are arranged anew, and its energy is taken against the layer alone, as its own search arranged it, which needn't be the lowest way. What is added can squeeze the spectators into the rest of a small cell, which can cost more than on a wide face at this coverage. Only a metal atom that is added, bare or in a complex, may bond to spectators, and not if one of its ligands is their like. Any other bond to one counts as another species, and so as another step. Whether such a layer would form, or last at a process's temperature, isn't tested here. Each reactant and product is at its lowest found, in a cell of its own with the whole layer.", "the_layer_alone_in_rev-vdW-DF2": {"copies_by_their_bonds": {"Cl to 1 Al and 1 Rh": 4, "Cl to 2 Al and 1 Rh": 2, "Cl to 1 Al and 2 Rh": 1}}, "search": "The learned potential PET-MAD began 36 scans and 80 guesses with the bonds half made, tried tops in 96 further arrangements of the spectators, and refined the lowest.", "known_errors": ["Against 15 barriers of small molecules on Ru, Rh, Ir and NiAl, derived from measurements (three are those of functionals that match molecular beams, one of them RPBE), the mean absolute error was 0.41 eV (46% of the mean size) in rev-vdW-DF2, 0.50 (55%) in r²SCAN+rVV10, 0.35 (39%) in optB88-vdW and 0.16 (18%) in RPBE. On average rev-vdW-DF2 put the 7 from the gas 0.56 eV (77%) too low, the 5 splittings on the surface 0.29 eV (31%) too low and the 3 recombinations 0.28 eV (22%) too high. In rev-vdW-DF2, 29 differences between them of over 0.2 eV (0.87 on average) were 58% off, and 86% had the right sign. So rev-vdW-DF2 missed our pass mark (0.2 eV and 25%, with differences under 50% off and 85% right in sign). RPBE met it. Trends between faces are barely tested. No measured case had a halogen, a precursor or a large ligand, or was on Mo or a silicide.", "In all 26 whole reactions that were checked against tabulated enthalpies (of metal halides, carbonyls and RuO₄), all four methods put the way from the gaseous precursor to the film too far uphill, by a mean 1.6 to 1.9 eV a molecule (47% to 57% of the mean size). Their spread doesn't show this error, and how it's shared among the steps is unknown.", "That check is of clean faces. Among spectators only two values were checked, water's binding among O on Ru and CO's barrier to burning among O on Rh (with 0.44 of a layer, against the measured 0.5), and the mean absolute error was 0.18 eV (20% of the mean size) in rev-vdW-DF2, 0.33 (37%) in r²SCAN+rVV10, 0.18 (21%) in optB88-vdW and 0.27 (30%) in RPBE. These are too few for a pass.", "A lower arrangement may exist. A fragment that is no step's reactant has seldom had such a start.", "Of 161 random states and tops on covered faces, a search twice as long from another seed found one lower by over 0.1 eV for 29 (18%), by 1.12 eV at most, and only a higher one for 25. It found one for 1 of the 2 that had none.", "In 14 random cases with no spin in the narrower cells, VASP's r²SCAN+rVV10 gave the saddles' heights over their two ends within 0.008 eV of this program's on average (1.0% of their mean size), and 0.04 eV at worst."], "outcome": "Its barrier is unknown, which doesn't show that the step is slow. At the top that was found, a spectator had reacted or been pushed off, or an atom of the slab had left its site. That may mean that the layer leaves it no room or reacts with it, or only that the search failed.", "notes_on_the_results": {"doubts": ["In rev-vdW-DF2 1 of 5 starts of AlI* didn't stay as they were. The lowest of those bonded to a spectator, or changed or pushed off one, 0.15 eV above the given state."]}, "run_times": ["a search for a fragment's layers with the learned potential PET-MAD (80 atoms): 2,173 s on 16 vCPUs (AMD EPYC).", "anneals by molecular dynamics, and relaxations with a learned potential, and not DFT (71 atoms): 98 s on one shared H100.", "relaxations with a learned potential, and not DFT (71 atoms): 1 s on one shared H100.", "rev-vdW-DF2 relaxation of a slab in our DFT code, 4 runs (71 atoms): 30 to 61 s each on 16 vCPUs (AMD EPYC).", "rev-vdW-DF2 single point on a slab in our DFT code, with a search for lower electronic states, 3 runs (71 to 73 atoms): 10 to 325 s each on 16 vCPUs (AMD EPYC, Intel Xeon).", "a search for a fragment's poses with the learned potential PET-MAD (66 atoms): 74 s on 16 vCPUs (AMD EPYC).", "a search for a step's saddles with the learned potential PET-MAD, 2 runs (66 to 73 atoms): 482 to 2,088 s each on 16 vCPUs (Intel Xeon).", "a search for a fragment's poses among spectators with the learned potential PET-MAD (73 atoms): 299 s on 16 vCPUs (Intel Xeon).", "rev-vdW-DF2 search for a saddle and its ends in our DFT code, with the learned potential PET-MAD choosing the steps (73 atoms): 754 s on 16 vCPUs (AMD EPYC).", "r²SCAN+rVV10 single point on a slab in our DFT code, with a search for lower electronic states, 2 runs (71 to 73 atoms): 119 to 345 s each on 16 vCPUs (AMD EPYC, Intel Xeon).", "optB88-vdW single point on a slab in our DFT code, with a search for lower electronic states, 2 runs (71 to 73 atoms): 32 to 37 s each on 16 vCPUs (AMD EPYC).", "RPBE single point on a slab in our DFT code, with a search for lower electronic states, 2 runs (71 to 73 atoms): 24 to 30 s each on 16 vCPUs (AMD EPYC, Intel Xeon).", "rev-vdW-DF2 force constants of an adsorbate by finite differences in our DFT code (73 atoms): 150 s on 16 vCPUs (Intel Xeon)."]}